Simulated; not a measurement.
{"step": "CH3C(O)CHC(CH2)O* → CH3C(O)CHCCH2* + O*", "covered_by": "Si*, 24 in the cell, or 15.3 a nm²", "face": "IrSi(011)", "about": "Part of a network of reactions for the thermal atomic layer deposition of IrSi on itself. The slab was cut from the crystal at rev-vdW-DF2's lattice (a = 5.556, b = 3.295, c = 6.265 Å), and is 7.4 Å thick, with its lowest 50% of atoms held and Si outermost. In rev-vdW-DF2 it had the lowest surface energy, by only 1 to 3%, of 38 endings of 9 low-index faces that aren't polar, each in its smallest cell, at chemical potentials midway between those of the film's equilibria with its two neighbouring solids. In rev-vdW-DF2's tests of this slab with Cl, CO and an adatom, a finer k-mesh than the energies' moved an energy of adsorption by up to 0.03 eV (1.6%), and more held layers by 0.07 eV (4.1%), where the percentages are of those energies' mean size.", "method": "Plane-wave PAW DFT in our DFT code. rev-vdW-DF2 made the structures and vibrations, from starts that learned potentials proposed, and r²SCAN+rVV10, optB88-vdW and RPBE are single points on those structures. optB88-vdW is close kin to rev-vdW-DF2, so their agreement shows little. RPBE has no dispersion, so it binds large fragments too weakly, to the slab and to each other. A star marks what is adsorbed. Energies are electronic, with no zero-point energy unless they say so. PET-MAD ran with D3 dispersion. The slab is Ir48Si48, with its lowest 48 atoms held, in a cell of 1.57 nm² by 27.5 Å, with a dipole correction. Its k-mesh is 2×2 shifted for structures and 2×2 shifted for energies, which are extrapolated from a Gaussian smearing of 0.2 eV. Each energy had a search for lower electronic states. rev-vdW-DF2's also tested for a magnet, and the other methods have spin only where it found one. In a bond or a structure the slab's atoms are marked (s) and the layer's (l), and z is from the slab's highest atom under the layer alone. Atoms count as bonded within 1.22 times the sum of their covalent radii plus 0.1 Å, and hollows of different stacking aren't told apart. Wavenumbers are with the slab held still, so by the reduced mass the stretch of a bond to one of its atoms is too low, by up to about half where that atom is much the lighter. The layer is held still too, so the stretch of a heavy atom's bond to one of its light atoms can be several times too low. The layer serves as the surface. Its atoms stay near their places in the lowest arrangement found in which all touch the slab, and none of the slab's moves by over about 1.8 Å. Each energy is taken against that layer alone. Whatever the equation names is added to the whole layer. Whether such a layer would form, or last at a process's temperature, isn't tested here. Each reactant and product is at its lowest found, in a cell of its own with the whole layer.", "the_layer_alone_in_rev-vdW-DF2": {"copies_by_their_bonds": {"Si to 2 Ir and 1 Si": 7, "Si to 1 Si": 7, "Si to 1 Ir and 1 Si": 6, "Si to 1 Ir and 2 Si": 3, "Si to 2 Ir": 1}, "contacts_of_bonding_length_between_copies": {"Si–Si": 36}}, "search": "The learned potential PET-MAD began 18 scans and 40 guesses with the bonds half made, and refined the lowest. DFT tried 3 of its lowest paths, and a lower one may exist. Moves between sites are taken to be faster than the step.", "known_errors": ["Against 15 barriers of small molecules on Ru, Rh, Ir and NiAl, derived from measurements (three are those of functionals that match molecular beams, one of them RPBE), the mean absolute error was 0.41 eV (46% of the mean size) in rev-vdW-DF2, 0.50 (55%) in r²SCAN+rVV10, 0.35 (39%) in optB88-vdW and 0.16 (18%) in RPBE. On average rev-vdW-DF2 put the 7 from the gas 0.56 eV (77%) too low, the 5 splittings on the surface 0.29 eV (31%) too low and the 3 recombinations 0.28 eV (22%) too high. In rev-vdW-DF2, 29 differences between them of over 0.2 eV (0.87 on average) were 58% off, and 86% had the right sign. So rev-vdW-DF2 missed our pass mark (0.2 eV and 25%, with differences under 50% off and 85% right in sign). RPBE met it. Trends between faces are barely tested. No measured case had a halogen, a precursor or a large ligand, or was on Mo or a silicide.", "That check is of clean faces. Among spectators only two values were checked, water's binding among O on Ru and CO's barrier to burning among O on Rh (with 0.44 of a layer, against the measured 0.5), and the mean absolute error was 0.18 eV (20% of the mean size) in rev-vdW-DF2, 0.33 (37%) in r²SCAN+rVV10, 0.18 (21%) in optB88-vdW and 0.27 (30%) in RPBE. These are too few for a pass.", "A lower arrangement may exist. A fragment that is no step's reactant has seldom had such a start.", "Of 161 random states and tops on covered faces, a search twice as long from another seed found one lower by over 0.1 eV for 29 (18%), by 1.12 eV at most, and only a higher one for 25. It found one for 1 of the 2 that had none.", "In 14 random cases with no spin in the narrower cells, VASP's r²SCAN+rVV10 gave the saddles' heights over their two ends within 0.008 eV of this program's on average (1.0% of their mean size), and 0.04 eV at worst."], "outcome": "The top is a saddle that was converged on DFT's forces, with a negative curvature along its mode. DFT relaxations from its two sides gave the structures before and after it. Those could stop at 0.05 eV/Å, so either may be a shelf and no true minimum.", "top_above_the_reactants_eV": {"covered": {"rev-vdW-DF2": 1.11, "r²SCAN+rVV10": 1.13, "optB88-vdW": 1.08, "RPBE": 1.27, "range": "0.19 eV, 17% of their mean size (0.05 eV without RPBE)"}, "clean": {"rev-vdW-DF2": 1.42, "r²SCAN+rVV10": 1.6, "optB88-vdW": 1.22, "RPBE": 1.16}}, "top_above_the_products_eV": {"covered": {"rev-vdW-DF2": 2.07, "r²SCAN+rVV10": 2.26, "optB88-vdW": 2.23, "RPBE": 2.18, "range": "0.19 eV, 9% of their mean size (0.19 eV without RPBE)"}, "clean": {"rev-vdW-DF2": 0.42, "r²SCAN+rVV10": 0.39, "optB88-vdW": 0.4, "RPBE": 0.45}}, "reaction_energy_eV": {"covered": {"rev-vdW-DF2": -0.96, "r²SCAN+rVV10": -1.13, "optB88-vdW": -1.15, "RPBE": -0.91, "range": "0.24 eV, 23% of their mean size (0.19 eV without RPBE)", "signs": "agree"}, "clean": {"rev-vdW-DF2": 1.0, "r²SCAN+rVV10": 1.21, "optB88-vdW": 0.82, "RPBE": 0.71}}, "rise_of_the_top_from_the_clean_face_eV": {"rev-vdW-DF2": -0.33, "r²SCAN+rVV10": -0.2, "optB88-vdW": -0.43, "RPBE": -0.11, "range": "0.32 eV, 120% of their mean size (0.23 eV without RPBE)", "signs": "agree"}, "rates": {"about": "By transition-state theory, at kT/h over the highest in free energy of the top and the two sides, with no tunnelling, diffusion or count of equivalent paths. Where two fragments meet, a constant is per site, and is to be multiplied by both coverages. The adsorbate's atoms vibrate harmonically on a rigid slab, with imaginary modes and those under 50 cm⁻¹ raised to that, which understates the entropy of what is loosely bound. They leave out the layer's own vibrations and the entropy of its arrangements.", "°C": [200, 300, 400], "forward": {"rev-vdW-DF2_zero_point_change_to_the_top_eV": -0.05, "rev-vdW-DF2_prefactor_over_the_top_at_300_°C_per_s": "1.9e+13", "log10_rate_constant_per_s": {"rev-vdW-DF2": [1.9, 4.0, 5.4], "r²SCAN+rVV10": [1.7, 3.8, 5.2], "optB88-vdW": [2.2, 4.2, 5.6], "RPBE": [0.3, 2.6, 4.2], "range": [1.9, 1.6, 1.4], "range_without_RPBE": [0.5, 0.4, 0.4]}}, "backward": {"rev-vdW-DF2_zero_point_change_to_the_top_eV": -0.02, "rev-vdW-DF2_prefactor_over_the_top_at_300_°C_per_s": "2.6e+13", "log10_rate_constant_per_s": {"rev-vdW-DF2": [-8.5, -4.6, -1.9], "r²SCAN+rVV10": [-10.4, -6.2, -3.3], "optB88-vdW": [-10.1, -6.0, -3.0], "RPBE": [-9.6, -5.5, -2.7], "range": [1.9, 1.6, 1.4], "range_without_RPBE": [1.9, 1.6, 1.4]}}}, "in_rev-vdW-DF2": {"apart": {"CH3C(O)CHC(CH2)O*": "C to 1 Si (×2); O to 1 Si (×2)", "CH3C(O)CHCCH2*": "C to 1 Si (×3); O to 1 Si", "O*": "O to 2 Si"}, "along_the_path": {"before": {"eV_against_the_top_on_the_structures_mesh": 0.0, "parting_C4–O5_Å": 1.58, "bonded": "C to 1 Si (×2); O to 2 Si; O to 1 Si"}, "top": {"eV_against_the_top_on_the_structures_mesh": 0.0, "parting_C4–O5_Å": 1.67, "bonded": "C to 1 Si (×2); O to 2 Si; O to 1 Si"}, "after": {"eV_against_the_top_on_the_structures_mesh": -1.12, "parting_C4–O5_Å": 2.81, "bonded": "C to 1 Si (×2); O to 2 Si; O to 1 Si"}}, "at_the_top": {"bonds_to_the_slab_Å": {"C1–Si(l)": [1.9], "C4–Si(l)": [2.1], "O5–Si(l)": [1.75, 1.87], "O13–Si(l)": [1.76]}, "own_bonds_Å": {"C1–C4": 1.51, "C4–O5": 1.67, "C4–C6": 1.46, "C6–C8": 1.37, "C8–C9": 1.49, "C8–O13": 1.34}, "bader_charge_e": -2.89, "bader_charges_e": {"C1": -0.64, "C4": -0.22, "O5": -1.43, "C6": -0.07, "C8": 0.56, "C9": 0.03, "O13": -1.32}, "work_function_eV": {"the_layer_alone": 4.74, "with_it": 4.2}, "wavenumbers_cm-1": "125i 71 136 157 184 190 248 279 308 365 400 485 538 561 573 629 649 715 756 926 973 993 1014 1081 1091 1166 1188 1312 1359 1365 1414 1420 1540 2889 2944 2958 2995 3046 3054", "structure_Å": "C1 0.00 0.00 3.57; H2 0.11 -0.77 4.35; H3 0.29 0.97 4.02; C4 -1.44 0.01 3.12; O5 -1.42 0.98 1.76; C6 -2.42 0.50 4.09; H7 -2.26 1.41 4.67; C8 -3.40 -0.39 4.43; C9 -4.42 -0.20 5.50; H10 -4.31 0.78 5.98; H11 -5.43 -0.29 5.07; H12 -4.32 -0.99 6.26; O13 -3.51 -1.54 3.75; Si(l) 1.10 -0.42 2.08; Si(l) -2.44 -1.67 2.37; Si(l) -0.90 2.56 1.22; Si(l) -2.83 0.16 0.86"}}, "doubts": ["Some of these results are doubtful; see the notes after them."], "notes_on_the_results": {"doubts": ["CH3C(O)CHC(CH2)O* moves an atom of the slab or the layer by 0.9 Å, so it doesn't simply lie on the face as that was cut.", "In rev-vdW-DF2 1 of 4 starts of CH3C(O)CHC(CH2)O* didn't stay as they were. The lowest of those moved an atom of the surface by 1.6 Å, 0.07 eV below the given state, which may be short-lived.", "CH3C(O)CHCCH2* moves distant atoms of the slab or the layer by up to 0.53 Å, so its energy may include a change of the face itself.", "The top moves an atom of the slab or the layer by 0.88 Å, so it doesn't simply lie on the face as that was cut.", "The layer itself may not last. In rev-vdW-DF2 a structure of it in which a copy rose out of contact with the slab lay 0.23 eV lower, and was set aside."]}, "run_times": ["a search for a fragment's layers with the learned potential PET-MAD (132 atoms): 5,184 s on 16 vCPUs (AMD EPYC).", "anneals by molecular dynamics, and relaxations with a learned potential, and not DFT (120 atoms): 86 s on one shared H100.", "relaxations with a learned potential, and not DFT (120 atoms): 2 s on one shared H100.", "rev-vdW-DF2 relaxation of a slab in our DFT code, 5 runs (120 atoms): 104 to 278 s each on 16 vCPUs (AMD EPYC).", "rev-vdW-DF2 single point on a slab in our DFT code, with a search for lower electronic states, 4 runs (120 to 133 atoms): 59 to 1,141 s each on 16 vCPUs (AMD EPYC, Intel Xeon).", "a search for a fragment's poses with the learned potential PET-MAD (133 atoms): 1,124 s on 16 vCPUs (Intel Xeon).", "a search for a step's saddles with the learned potential PET-MAD (133 atoms): 2,152 s on 16 vCPUs (Intel Xeon).", "rev-vdW-DF2 search for a saddle and its ends in our DFT code, with the learned potential PET-MAD choosing the steps (133 atoms): 1,427 s on 16 vCPUs (AMD EPYC).", "r²SCAN+rVV10 single point on a slab in our DFT code, with a search for lower electronic states, 2 runs (120 to 133 atoms): 219 to 576 s each on 16 vCPUs (AMD EPYC, Intel Xeon).", "optB88-vdW single point on a slab in our DFT code, with a search for lower electronic states, 2 runs (120 to 133 atoms): 67 to 71 s each on 16 vCPUs (AMD EPYC, Intel Xeon).", "RPBE single point on a slab in our DFT code, with a search for lower electronic states, 2 runs (120 to 133 atoms): 45 to 157 s each on 16 vCPUs (AMD EPYC, Intel Xeon).", "rev-vdW-DF2 force constants of an adsorbate by finite differences in our DFT code, 3 runs (133 atoms): 669 to 2,239 s each on 16 vCPUs (AMD EPYC, Intel Xeon)."]}